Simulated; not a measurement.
{"material": "amorphous Sc₀.₈Si₀.₂O₁.₆ on Si", "family": "amorphous insulators on silicon, germanium and other cubic channels", "design": {"channel": "Si", "host": "Sc", "guest": "Si", "share": 0.2, "nitrogen": 0}, "what": "one periodic stack of amorphous Sc₀.₈Si₀.₂O₁.₆ and Si(001), with two interfaces", "formula": "Sc36O88Si97", "method": "A stack is periodic, with two abrupt interfaces on Si(001), and has no native oxide, interlayer, hydrogen or fixed charge. The insulator has just enough extra anions to take the electrons of the faces' cut bonds. The insulator was melted and quenched between the faces by the learned potential PET-MAD, with every mass set to 25 u, under restraints that keep the channel whole, its back bonds free of anions, the anions apart and the film unpolarised. Then r²SCAN relaxed it for up to about eight steps at one k-point, with the channel's inner planes held, and lined up the two sides by the potentials at their atoms. The insulator's edges are medians over 6 cells of the glass alone, which PET-MAD quenched and r²SCAN relaxed. They are from PBE0 with 1/ε∞ of exact exchange, in one snapshot of PET-MAD's zero-point and 300 K vibrations. The channel's edges are HSE06's at r²SCAN's lattice, with the valence edge raised as spin–orbit coupling raises r²SCAN's. The code is our DFT code, but for the channel's lattice and spin–orbit shift and the glass's ε∞, which are VASP's.", "check_against_measurements": {"summary": "This method failed its check, against internal photoemission from one group on 12 channels and photoemission from seven groups on silicon. Between channels, a change in the insulator's conduction edge over the channel's valence edge was 0.68 eV off (root mean square), where 0.5 was allowed and predicting no change gives 0.70. A change of insulator was 0.69 eV off for electrons, against 0.64, and 0.87 for holes, against 0.92. Without silica, both were about twice as far off as predicting no change. Against internal photoemission, the conduction edges of insulators other than silica lay 0.5 eV too low on silicon, on average, and 0.5 eV too high on germanium. Barriers for holes were 0.7 eV too high on average, and Al₂O₃'s and HfO₂'s on silicon 0.9 to 2.3 eV too high. Nine of the alloy channels weren't compared, SiGe among them. The channel's gap, which the barrier for electrons subtracts, is unchecked, as are the density, the permittivity and the bonds.", "properties": {}}, "caveats": ["The potential feels no long-range field, and it sets where the ions near the interface end up, and so the interface's dipole. Melting eight pairs again in r²SCAN moved their mean barriers by up to 0.7 eV, and the standard errors leave that out.", "A stack has a gap if r²SCAN gives it over 0.3 eV at its one k-point. The others are averaged in, and the mean is unsound if they are the majority.", "By our own rule, a cell is partly crystallised if its cations' strongest Bragg peak is over half a perfect crystal's. Glassy ones have 0.15 to 0.4 of it, and some lie between.", "The hybrid's gaps of these glasses can miss those of real films by about 2 eV either way. Silica's is 9.9 eV against a measured 8.9 (Afanas'ev and Stesmans, 2000)."], "against_photoemission": "This very pair wasn't compared. In the check's Sc₂O₃ on Si, the insulator's conduction edge over the channel's valence edge is 0.33 eV below one group's measured value, and the barrier for holes is 0.51 eV above what follows from that group's gap of the insulator. This design may miss by another amount.", "this_stack": {"electron_barrier_ev": 2.156, "hole_barrier_ev": 3.214, "r2scan_gap_at_one_k_point_ev": 0.44}, "mean_of_all_stacks": {"electron_barrier_ev": 2.011, "hole_barrier_ev": 3.358, "percent_with_a_gap": 100.0}, "partly_crystallised": false, "strongest_bragg_peak_of_the_cations": 0.315, "mean_atom_of_the_channel_faces": {"bonds_to_insulator_anions": 1.938, "bonds_to_insulator_cations": 0.0, "bonds_along_the_face": 0.0, "share_with_under_four_bonds": 0.062}, "largest_force_left_ev_angstrom": 0.049, "quench_ps": 14.4, "structure_from_learned_potential": {"lattice_angstrom": [[10.88, 0.0, 0.0], [0.0, 10.88, 0.0], [0.0, 0.0, 30.398]], "sites_fractional": [["Si", 0.0254, 0.0242, 0.4511], ["Si", 0.237, 0.2222, 0.4444], ["Si", 0.0191, 0.5173, 0.4551], ["Si", 0.2367, 0.7262, 0.4504], ["Si", 0.5138, 0.0203, 0.4532], ["Si", 0.7168, 0.2372, 0.4465], ["Si", 0.5155, 0.5158, 0.4438], ["Si", 0.7302, 0.7167, 0.4516], ["Si", 0.1246, 0.3761, 0.4067], ["Si", 0.3758, 0.1133, 0.4011], ["Si", 0.1263, 0.8742, 0.4063], ["Si", 0.3723, 0.625, 0.402], ["Si", 0.621, 0.3746, 0.3984], ["Si", 0.8743, 0.127, 0.4074], ["Si", 0.6294, 0.8765, 0.4093], ["Si", 0.8807, 0.6224, 0.4059], ["Si", 0.9974, 0.2528, 0.3604], ["Si", 0.248, 0.9929, 0.3578], ["Si", 0.9996, 0.7514, 0.3599], ["Si", 0.248, 0.4972, 0.3587], ["Si", 0.4951, 0.2465, 0.3567], ["Si", 0.7516, 0.999, 0.3609], ["Si", 0.5016, 0.7555, 0.3602], ["Si", 0.7547, 0.5009, 0.3582], ["Si", 0.125, 0.125, 0.3132], ["Si", 0.375, 0.375, 0.3132], ["Si", 0.125, 0.625, 0.3132], ["Si", 0.375, 0.875, 0.3132], ["Si", 0.625, 0.125, 0.3132], ["Si", 0.875, 0.375, 0.3132], ["Si", 0.625, 0.625, 0.3132], ["Si", 0.875, 0.875, 0.3132], ["Si", 0.0, 0.0, 0.2684], ["Si", 0.25, 0.25, 0.2684], ["Si", 0.0, 0.5, 0.2684], ["Si", 0.25, 0.75, 0.2684], ["Si", 0.5, 0.0, 0.2684], ["Si", 0.75, 0.25, 0.2684], ["Si", 0.5, 0.5, 0.2684], ["Si", 0.75, 0.75, 0.2684], ["Si", 0.125, 0.375, 0.2237], ["Si", 0.375, 0.125, 0.2237], ["Si", 0.125, 0.875, 0.2237], ["Si", 0.375, 0.625, 0.2237], ["Si", 0.625, 0.375, 0.2237], ["Si", 0.875, 0.125, 0.2237], ["Si", 0.625, 0.875, 0.2237], ["Si", 0.875, 0.625, 0.2237], ["Si", 0.0, 0.25, 0.179], ["Si", 0.25, 0.0, 0.179], ["Si", 0.0, 0.75, 0.179], ["Si", 0.25, 0.5, 0.179], ["Si", 0.5, 0.25, 0.179], ["Si", 0.75, 0.0, 0.179], ["Si", 0.5, 0.75, 0.179], ["Si", 0.75, 0.5, 0.179], ["Si", 0.125, 0.125, 0.1342], ["Si", 0.375, 0.375, 0.1342], ["Si", 0.125, 0.625, 0.1342], ["Si", 0.375, 0.875, 0.1342], ["Si", 0.625, 0.125, 0.1342], ["Si", 0.875, 0.375, 0.1342], ["Si", 0.625, 0.625, 0.1342], ["Si", 0.875, 0.875, 0.1342], ["Si", 0.0084, 0.9977, 0.0899], ["Si", 0.2522, 0.2472, 0.088], ["Si", 0.0027, 0.5015, 0.0881], ["Si", 0.254, 0.744, 0.0878], ["Si", 0.5015, 0.0018, 0.0894], ["Si", 0.7502, 0.2507, 0.0883], ["Si", 0.5056, 0.5, 0.0865], ["Si", 0.7495, 0.7462, 0.0898], ["Si", 0.1348, 0.3795, 0.0436], ["Si", 0.382, 0.125, 0.0418], ["Si", 0.1313, 0.8723, 0.0433], ["Si", 0.3826, 0.6259, 0.04], ["Si", 0.6339, 0.3773, 0.0393], ["Si", 0.8894, 0.1305, 0.0475], ["Si", 0.6288, 0.8766, 0.0466], ["Si", 0.8732, 0.6257, 0.0431], ["Si", 0.992, 0.2727, 0.9998], ["Si", 0.2753, 0.9796, 0.9983], ["Si", 0.9812, 0.7689, 0.0], ["Si", 0.2827, 0.473, 0.9951], ["Si", 0.4937, 0.2649, 0.9949], ["Si", 0.7839, 0.9823, 0.0077], ["Si", 0.4933, 0.7766, 0.9971], ["Si", 0.7814, 0.4831, 0.992], ["O", 0.1487, 0.4022, 0.7748], ["O", 0.7372, 0.0487, 0.9642], ["Sc", 0.835, 0.4515, 0.89], ["O", 0.3737, 0.7035, 0.7872], ["Sc", 0.8222, 0.4043, 0.5434], ["Sc", 0.8182, 0.9797, 0.9125], ["O", 0.3736, 0.3355, 0.8238], ["O", 0.8827, 0.8802, 0.9842], ["O", 0.5911, 0.4627, 0.6636], ["O", 0.5357, 0.757, 0.5806], ["Sc", 0.4293, 0.5016, 0.6925], ["Sc", 0.7642, 0.225, 0.8365], ["O", 0.789, 0.3985, 0.7253], ["Sc", 0.0566, 0.4892, 0.8243], ["Si", 0.3455, 0.2069, 0.7304], ["O", 0.4939, 0.1756, 0.6495], ["Sc", 0.3173, 0.4735, 0.7828], ["Si", 0.5538, 0.1515, 0.9004], ["O", 0.7734, 0.0397, 0.8006], ["Sc", 0.0806, 0.48, 0.7139], ["O", 0.0535, 0.212, 0.9572], ["Si", 0.5806, 0.0655, 0.6306], ["Sc", 0.5391, 0.3103, 0.5161], ["O", 0.2542, 0.5628, 0.7207], ["Si", 0.8323, 0.1782, 0.6124], ["Si", 0.8932, 0.747, 0.8493], ["O", 0.9103, 0.8163, 0.8021], ["O", 0.6012, 0.1448, 0.4649], ["O", 0.4719, 0.1256, 0.7351], ["Sc", 0.945, 0.7443, 0.7394], ["Sc", 0.2675, 0.1934, 0.5448], ["O", 0.4609, 0.6978, 0.6958], ["O", 0.0084, 0.3004, 0.7155], ["O", 0.8232, 0.1529, 0.7299], ["O", 0.3379, 0.9296, 0.7394], ["O", 0.7315, 0.314, 0.4919], ["O", 0.2584, 0.1611, 0.6904], ["Si", 0.2258, 0.4126, 0.6123], ["Sc", 0.5675, 0.6936, 0.7654], ["O", 0.2268, 0.5208, 0.9504], ["O", 0.2786, 0.7669, 0.587], ["O", 0.3731, 0.3508, 0.7287], ["Sc", 0.2928, 0.7421, 0.732], ["O", 0.2149, 0.9541, 0.6579], ["Sc", 0.1722, 0.9955, 0.721], ["O", 0.1197, 0.4776, 0.6432], ["O", 0.435, 0.2409, 0.5648], ["O", 0.5713, 0.8928, 0.759], ["O", 0.5559, 0.2135, 0.9497], ["O", 0.4142, 0.0998, 0.8959], ["O", 0.2674, 0.752, 0.903], ["O", 0.8378, 0.2665, 0.8926], ["O", 0.0196, 0.4466, 0.8898], ["O", 0.7402, 0.6384, 0.7407], ["O", 0.6327, 0.3994, 0.5645], ["Sc", 0.1424, 0.8761, 0.6058], ["Sc", 0.5326, 0.4214, 0.836], ["Sc", 0.2071, 0.6501, 0.5418], ["O", 0.0111, 0.0469, 0.7716], ["Si", 0.8612, 0.0272, 0.7565], ["O", 0.0502, 0.7297, 0.5605], ["Sc", 0.8079, 0.4994, 0.7812], ["O", 0.6386, 0.7341, 0.8227], ["Sc", 0.3152, 0.0996, 0.632], ["O", 0.8877, 0.376, 0.9851], ["O", 0.3862, 0.3663, 0.9844], ["O", 0.0279, 0.7753, 0.8705], ["O", 0.3166, 0.2601, 0.487], ["O", 0.2167, 0.483, 0.5654], ["O", 0.4984, 0.5679, 0.8743], ["Sc", 0.1328, 0.6288, 0.9108], ["O", 0.1185, 0.8157, 0.7355], ["O", 0.8836, 0.257, 0.5721], ["Sc", 0.915, 0.8252, 0.5306], ["O", 0.2982, 0.7642, 0.4975], ["O", 0.2305, 0.9761, 0.8538], ["O", 0.7054, 0.7163, 0.646], ["O", 0.65, 0.9602, 0.6591], ["O", 0.463, 0.9708, 0.4995], ["Sc", 0.0593, 0.9463, 0.8388], ["O", 0.659, 0.0487, 0.8835], ["Sc", 0.5324, 0.3414, 0.6158], ["O", 0.983, 0.572, 0.7677], ["Sc", 0.6153, 0.7008, 0.8934], ["O", 0.5701, 0.729, 0.956], ["O", 0.3641, 0.4315, 0.6343], ["O", 0.9612, 0.048, 0.8803], ["Si", 0.8627, 0.2797, 0.706], ["O", 0.1309, 0.6216, 0.4703], ["O", 0.8712, 0.5988, 0.845], ["Sc", 0.8372, 0.8941, 0.6469], ["O", 0.2167, 0.5655, 0.8409], ["O", 0.9993, 0.7994, 0.6417], ["O", 0.2121, 0.2628, 0.6039], ["O", 0.513, 0.5112, 0.7746], ["O", 0.7874, 0.8115, 0.882], ["O", 0.1313, 0.1267, 0.4661], ["Sc", 0.5412, 0.8017, 0.6458], ["O", 0.585, 0.2549, 0.8637], ["Sc", 0.619, 0.9197, 0.8276], ["Sc", 0.9912, 0.6177, 0.6214], ["O", 0.4625, 0.0302, 0.8122], ["O", 0.7769, 0.7326, 0.5026], ["O", 0.6195, 0.618, 0.457], ["O", 0.9515, 0.4694, 0.4984], ["Si", 0.4612, 0.9934, 0.7604], ["O", 0.6836, 0.1432, 0.6025], ["O", 0.8252, 0.2744, 0.6545], ["O", 0.9258, 0.3285, 0.8092], ["O", 0.9036, 0.0548, 0.6265], ["Sc", 0.7468, 0.5539, 0.6817], ["O", 0.2506, 0.0199, 0.5706], ["O", 0.9366, 0.5909, 0.6841], ["O", 0.9717, 0.9616, 0.4949], ["O", 0.1394, 0.2132, 0.8447], ["O", 0.4886, 0.8342, 0.8758], ["O", 0.7486, 0.5281, 0.9421], ["Sc", 0.0221, 0.2383, 0.894], ["O", 0.861, 0.9134, 0.7209], ["O", 0.8066, 0.8447, 0.5808], ["O", 0.7196, 0.4159, 0.8321], ["O", 0.2518, 0.1545, 0.7697], ["O", 0.4697, 0.977, 0.6097], ["O", 0.4685, 0.4561, 0.4886], ["Sc", 0.4025, 0.8765, 0.5528], ["Sc", 0.3634, 0.6822, 0.853], ["Sc", 0.7073, 0.6922, 0.5766], ["O", 0.3888, 0.8823, 0.9797], ["Sc", 0.3178, 0.1551, 0.8368], ["O", 0.0307, 0.6972, 0.9585], ["Sc", 0.0702, 0.2368, 0.782], ["Sc", 0.3416, 0.9199, 0.9032], ["O", 0.8414, 0.557, 0.5885]]}, "structure_after_r2scan": {"lattice_angstrom": [[10.88, 0.0, 0.0], [0.0, 10.88, 0.0], [0.0, 0.0, 30.398]], "sites_fractional": [["Si", 0.0248, 0.0275, 0.4511], ["Si", 0.2375, 0.2238, 0.4427], ["Si", 0.0121, 0.5182, 0.4541], ["Si", 0.2298, 0.7278, 0.4491], ["Si", 0.5081, 0.0201, 0.4514], ["Si", 0.7107, 0.2375, 0.4456], ["Si", 0.511, 0.5156, 0.4431], ["Si", 0.7245, 0.7173, 0.4493], ["Si", 0.1224, 0.3777, 0.4069], ["Si", 0.373, 0.1135, 0.3996], ["Si", 0.123, 0.8769, 0.406], ["Si", 0.3683, 0.6262, 0.402], ["Si", 0.617, 0.3747, 0.3977], ["Si", 0.8725, 0.129, 0.408], ["Si", 0.6256, 0.8773, 0.4085], ["Si", 0.8767, 0.6232, 0.405], ["Si", 0.9973, 0.2526, 0.3603], ["Si", 0.2463, 0.9922, 0.3568], ["Si", 0.9984, 0.751, 0.3594], ["Si", 0.2467, 0.4968, 0.3584], ["Si", 0.4941, 0.2457, 0.3559], ["Si", 0.7513, 0.9994, 0.3608], ["Si", 0.4999, 0.7545, 0.3597], ["Si", 0.7525, 0.4999, 0.3577], ["Si", 0.125, 0.125, 0.3132], ["Si", 0.375, 0.375, 0.3132], ["Si", 0.125, 0.625, 0.3132], ["Si", 0.375, 0.875, 0.3132], ["Si", 0.625, 0.125, 0.3132], ["Si", 0.875, 0.375, 0.3132], ["Si", 0.625, 0.625, 0.3132], ["Si", 0.875, 0.875, 0.3132], ["Si", 0.0, 0.0, 0.2684], ["Si", 0.25, 0.25, 0.2684], ["Si", 0.0, 0.5, 0.2684], ["Si", 0.25, 0.75, 0.2684], ["Si", 0.5, 0.0, 0.2684], ["Si", 0.75, 0.25, 0.2684], ["Si", 0.5, 0.5, 0.2684], ["Si", 0.75, 0.75, 0.2684], ["Si", 0.125, 0.375, 0.2237], ["Si", 0.375, 0.125, 0.2237], ["Si", 0.125, 0.875, 0.2237], ["Si", 0.375, 0.625, 0.2237], ["Si", 0.625, 0.375, 0.2237], ["Si", 0.875, 0.125, 0.2237], ["Si", 0.625, 0.875, 0.2237], ["Si", 0.875, 0.625, 0.2237], ["Si", 0.0, 0.25, 0.179], ["Si", 0.25, 0.0, 0.179], ["Si", 0.0, 0.75, 0.179], ["Si", 0.25, 0.5, 0.179], ["Si", 0.5, 0.25, 0.179], ["Si", 0.75, 0.0, 0.179], ["Si", 0.5, 0.75, 0.179], ["Si", 0.75, 0.5, 0.179], ["Si", 0.125, 0.125, 0.1342], ["Si", 0.375, 0.375, 0.1342], ["Si", 0.125, 0.625, 0.1342], ["Si", 0.375, 0.875, 0.1342], ["Si", 0.625, 0.125, 0.1342], ["Si", 0.875, 0.375, 0.1342], ["Si", 0.625, 0.625, 0.1342], ["Si", 0.875, 0.875, 0.1342], ["Si", 0.0047, 0.9998, 0.0907], ["Si", 0.2486, 0.2506, 0.0891], ["Si", 0.0021, 0.5011, 0.0879], ["Si", 0.2554, 0.7432, 0.0876], ["Si", 0.5026, 0.9996, 0.0898], ["Si", 0.7492, 0.2502, 0.0884], ["Si", 0.5039, 0.5005, 0.0863], ["Si", 0.7473, 0.7469, 0.0895], ["Si", 0.1316, 0.3781, 0.0427], ["Si", 0.3839, 0.1341, 0.0441], ["Si", 0.1174, 0.8662, 0.0444], ["Si", 0.3798, 0.6243, 0.0387], ["Si", 0.6304, 0.3749, 0.0392], ["Si", 0.8863, 0.1293, 0.0473], ["Si", 0.6261, 0.8766, 0.0451], ["Si", 0.8685, 0.6224, 0.0433], ["Si", 0.989, 0.269, 0.9997], ["Si", 0.285, 0.9667, 0.0159], ["Si", 0.9688, 0.7645, 0.9985], ["Si", 0.2765, 0.4734, 0.9947], ["Si", 0.489, 0.2686, 0.9936], ["Si", 0.7796, 0.9846, 0.0071], ["Si", 0.4874, 0.7778, 0.9968], ["Si", 0.7777, 0.4776, 0.993], ["O", 0.1273, 0.4016, 0.7728], ["O", 0.7333, 0.0529, 0.9636], ["Sc", 0.8188, 0.4506, 0.8893], ["O", 0.3537, 0.7097, 0.785], ["Sc", 0.808, 0.4042, 0.5417], ["Sc", 0.7983, 0.9771, 0.9109], ["O", 0.3537, 0.3329, 0.8224], ["O", 0.8745, 0.8789, 0.9838], ["O", 0.5684, 0.4661, 0.6617], ["O", 0.5214, 0.7607, 0.5784], ["Sc", 0.4039, 0.503, 0.6884], ["Sc", 0.7472, 0.2295, 0.8332], ["O", 0.7694, 0.3983, 0.7232], ["Sc", 0.0371, 0.4898, 0.8223], ["Si", 0.3257, 0.2085, 0.7281], ["O", 0.4795, 0.176, 0.648], ["Sc", 0.2978, 0.4706, 0.7811], ["Si", 0.5353, 0.1477, 0.8991], ["O", 0.7521, 0.0405, 0.7991], ["Sc", 0.059, 0.4796, 0.7117], ["O", 0.0468, 0.2076, 0.9562], ["Si", 0.5638, 0.0651, 0.6285], ["Sc", 0.5232, 0.3061, 0.5141], ["O", 0.2321, 0.5637, 0.719], ["Si", 0.8141, 0.1773, 0.6106], ["Si", 0.8773, 0.7441, 0.8478], ["O", 0.8919, 0.815, 0.8008], ["O", 0.5964, 0.1434, 0.4633], ["O", 0.452, 0.1277, 0.7334], ["Sc", 0.9286, 0.7457, 0.7375], ["Sc", 0.2514, 0.1917, 0.5411], ["O", 0.4389, 0.6981, 0.6937], ["O", 0.9877, 0.299, 0.7128], ["O", 0.8024, 0.1523, 0.7282], ["O", 0.3172, 0.9316, 0.736], ["O", 0.72, 0.3155, 0.4909], ["O", 0.241, 0.1635, 0.6875], ["Si", 0.2042, 0.4103, 0.6093], ["Sc", 0.545, 0.6936, 0.7637], ["O", 0.2173, 0.521, 0.9501], ["O", 0.2643, 0.7684, 0.5857], ["O", 0.3533, 0.3527, 0.7268], ["Sc", 0.2722, 0.7435, 0.7296], ["O", 0.1967, 0.9578, 0.6551], ["Sc", 0.1525, 0.9987, 0.7175], ["O", 0.0995, 0.4751, 0.641], ["O", 0.4171, 0.2381, 0.5641], ["O", 0.5493, 0.8944, 0.7567], ["O", 0.5433, 0.2093, 0.9484], ["O", 0.3936, 0.1002, 0.895], ["O", 0.2519, 0.7508, 0.9008], ["O", 0.8216, 0.265, 0.8896], ["O", 0.0032, 0.4434, 0.8877], ["O", 0.7147, 0.6338, 0.739], ["O", 0.6183, 0.3938, 0.5635], ["Sc", 0.1271, 0.8772, 0.6034], ["Sc", 0.5124, 0.4199, 0.8362], ["Sc", 0.194, 0.6518, 0.5402], ["O", 0.9891, 0.0469, 0.7702], ["Si", 0.8402, 0.0271, 0.755], ["O", 0.0368, 0.7315, 0.5594], ["Sc", 0.7877, 0.499, 0.7796], ["O", 0.621, 0.739, 0.8201], ["Sc", 0.2989, 0.1028, 0.6289], ["O", 0.8849, 0.3724, 0.9849], ["O", 0.3811, 0.3679, 0.9822], ["O", 0.0138, 0.7705, 0.8677], ["O", 0.3209, 0.2589, 0.4851], ["O", 0.1971, 0.4836, 0.5631], ["O", 0.483, 0.5704, 0.8729], ["Sc", 0.1198, 0.6235, 0.9098], ["O", 0.0986, 0.8191, 0.7331], ["O", 0.868, 0.2562, 0.5707], ["Sc", 0.9043, 0.8287, 0.5288], ["O", 0.2892, 0.766, 0.4969], ["O", 0.2105, 0.976, 0.8527], ["O", 0.6886, 0.717, 0.6437], ["O", 0.6326, 0.9591, 0.657], ["O", 0.4542, 0.9732, 0.4978], ["Sc", 0.0396, 0.9441, 0.8367], ["O", 0.6345, 0.039, 0.8839], ["Sc", 0.5154, 0.3409, 0.6138], ["O", 0.9628, 0.5725, 0.7656], ["Sc", 0.5974, 0.7058, 0.8899], ["O", 0.5551, 0.7417, 0.9524], ["O", 0.3423, 0.4284, 0.6315], ["O", 0.9422, 0.0438, 0.8789], ["Si", 0.8415, 0.2787, 0.7039], ["O", 0.1227, 0.6247, 0.469], ["O", 0.8532, 0.5962, 0.8432], ["Sc", 0.82, 0.8939, 0.645], ["O", 0.2001, 0.5629, 0.8385], ["O", 0.9832, 0.8003, 0.6404], ["O", 0.1915, 0.2613, 0.6], ["O", 0.4887, 0.513, 0.7773], ["O", 0.7731, 0.8064, 0.8812], ["O", 0.1323, 0.1297, 0.4667], ["Sc", 0.5238, 0.8014, 0.6436], ["O", 0.5682, 0.249, 0.8619], ["Sc", 0.5976, 0.923, 0.8242], ["Sc", 0.9731, 0.6194, 0.619], ["O", 0.4376, 0.0297, 0.8099], ["O", 0.7681, 0.7377, 0.5006], ["O", 0.617, 0.6158, 0.456], ["O", 0.9433, 0.4705, 0.4974], ["Si", 0.439, 0.9947, 0.7578], ["O", 0.6674, 0.1385, 0.5993], ["O", 0.8015, 0.2734, 0.6526], ["O", 0.9028, 0.3306, 0.8056], ["O", 0.8868, 0.0556, 0.6259], ["Sc", 0.7265, 0.5537, 0.6796], ["O", 0.236, 0.0196, 0.5678], ["O", 0.917, 0.5923, 0.6821], ["O", 0.9723, 0.9646, 0.4952], ["O", 0.1165, 0.2123, 0.8423], ["O", 0.4671, 0.8339, 0.8713], ["O", 0.7405, 0.5222, 0.9434], ["Sc", 0.0048, 0.2332, 0.8936], ["O", 0.8402, 0.9124, 0.7199], ["O", 0.7945, 0.8467, 0.5791], ["O", 0.6992, 0.4167, 0.8311], ["O", 0.2307, 0.1561, 0.7671], ["O", 0.4516, 0.9784, 0.6081], ["O", 0.4628, 0.4588, 0.4883], ["Sc", 0.3871, 0.8784, 0.5501], ["Sc", 0.3454, 0.6801, 0.8504], ["Sc", 0.6931, 0.6969, 0.5739], ["O", 0.3735, 0.8861, 0.982], ["Sc", 0.2962, 0.1552, 0.8349], ["O", 0.0183, 0.6971, 0.9561], ["Sc", 0.0488, 0.2365, 0.7796], ["Sc", 0.3265, 0.9172, 0.8994], ["O", 0.8242, 0.5598, 0.5859]]}, "definitions": "The barrier for holes is the channel's valence edge less the insulator's, and that for electrons is the insulator's conduction edge less the channel's. By our own rule, the glass's valence edge passes over one filled level for every 20 anions, which in oxides usually puts it 0.2 to 0.7 eV under the highest, and with nitrogen can put it further. Its conduction edge passes over up to as many empty levels that are spread over fewer than ten atoms.", "run_times": ["r²SCAN and HSE06 on the channel's crystal in our DFT code (8 atoms): 26 s on 16 vCPUs (Intel Xeon).", "melt, quench and vibrations of the glass with PET-MAD, 6 runs (104 atoms): 2,207 to 3,698 s each on 4 vCPUs (AMD EPYC).", "r²SCAN relaxation of the glass in our DFT code, 6 runs (104 atoms): 106 to 353 s each on 16 vCPUs (AMD EPYC, Intel Xeon).", "levels of the glass in our DFT code, once with HSE06 and twice with dielectric-dependent PBE0, 6 runs (104 atoms): 241 to 476 s each on 16 vCPUs (AMD EPYC, Intel Xeon).", "melt and quench of the insulator on the channel with PET-MAD, 10 runs (221 atoms): 1,011 to 1,446 s each on 16 vCPUs (AMD EPYC).", "r²SCAN relaxation of the stack in our DFT code, 10 runs (221 atoms): 116 to 209 s each on 16 vCPUs (Intel Xeon)."]}